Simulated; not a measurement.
{"formula": "Hf2ON2", "space_group": "P1", "property": "band gap", "method": {"name": "HSE06, without phonons or spin–orbit coupling, but for the values that name the coupling", "program": "dft", "known_error": "In our tests on 150 semiconductors to which it gave 1 to 4 eV, HSE06 missed the measured gap by 0.3 eV on average, and was up to about 1 eV too narrow in ionic ones."}, "notes": ["HSE06's band edges were sought on its k-mesh, at points where the ground state's bands lie at or near their edges, and where its own levels pointed to a narrower gap. So a place that symmetry doesn't fix is usually taken from those bands, and is only rough.", "The change that spin–orbit coupling makes to the gap is from HSE06 made self-consistent with it.", "Coordinates of k are in the reciprocal axes of the conventional cell."], "structure": {"cell": {"a": 8.701, "b": 8.704, "c": 8.708, "alpha": 109.4, "beta": 109.61, "gamma": 109.39}, "sites": [["Hf", "1a", 0, 0, 0], ["Hf", "1a", 0.0002, 0.494, 0.4993], ["Hf", "1a", 0.0345, 0.2881, 0.8212], ["Hf", "1a", 0.2216, 0.2517, 0.5469], ["Hf", "1a", 0.2441, 0.0434, 0.7881], ["Hf", "1a", 0.2506, 0.5458, 0.2971], ["Hf", "1a", 0.2866, 0.8199, 0.0444], ["Hf", "1a", 0.4689, 0.7771, 0.7445], ["Hf", "1a", 0.4992, 0.0698, 0.5712], ["Hf", "1a", 0.4995, 0.5714, 0.0774], ["Hf", "1a", 0.528, 0.2713, 0.3159], ["Hf", "1a", 0.7201, 0.759, 0.5461], ["Hf", "1a", 0.7373, 0.5225, 0.7868], ["Hf", "1a", 0.7524, 0.0432, 0.3021], ["Hf", "1a", 0.784, 0.328, 0.0431], ["Hf", "1a", 0.961, 0.7828, 0.26], ["O", "1a", 0.015, 0.2602, 0.0701], ["O", "1a", 0.0249, 0.7662, 0.0313], ["O", "1a", 0.2041, 0.7599, 0.7583], ["O", "1a", 0.4802, 0.4883, 0.2787], ["O", "1a", 0.5179, 0.7951, 0.014], ["O", "1a", 0.5196, 0.0628, 0.8367], ["O", "1a", 0.8026, 0.5532, 0.5655], ["O", "1a", 0.9862, 0.0443, 0.2508], ["N", "1a", 0.0223, 0.5778, 0.297], ["N", "1a", 0.2146, 0.9884, 0.5176], ["N", "1a", 0.2381, 0.5702, 0.0533], ["N", "1a", 0.262, 0.5026, 0.5294], ["N", "1a", 0.2814, 0.0784, 0.0617], ["N", "1a", 0.3012, 0.3086, 0.827], ["N", "1a", 0.4801, 0.3105, 0.5484], ["N", "1a", 0.4905, 0.8065, 0.5173], ["N", "1a", 0.5101, 0.0176, 0.3211], ["N", "1a", 0.7026, 0.5232, 0.0144], ["N", "1a", 0.7174, 0.7723, 0.8064], ["N", "1a", 0.7371, 0.2601, 0.2428], ["N", "1a", 0.7603, 0.8073, 0.334], ["N", "1a", 0.7829, 0.2935, 0.7826], ["N", "1a", 0.9773, 0.0034, 0.747], ["N", "1a", 0.9768, 0.2714, 0.5607]], "relaxed_in": "r²SCAN", "starting_structure": "a calculated one from the Materials Project"}, "values": {"band_gap_eV": 3.01, "gap_type": "indirect", "valence_top_at": "near k = (0.28, 0.42, −0.4)", "conduction_bottom_at": "Γ", "least_direct_gap_eV": 3.21, "least_direct_gap_at": "Γ", "band_gap_with_spin_orbit_eV": 3.0, "least_direct_gap_with_spin_orbit_eV": 3.21}, "ground_state": {"method": "r²SCAN", "program": "dft", "energy_above_hull_meV_per_atom": 0, "band_gap_eV": 2.29, "band_gap_with_spin_orbit_eV": 2.28, "magnetic_order": "none"}, "run_times": {"this_property": ["HSE06 single point with band energies (40 atoms, 3×3×3 k-mesh, bands at 8 k-points): 3.8 min on 32 vCPUs (AMD EPYC).", "HSE06 single point with band energies (40 atoms, 8 k-points, bands at 1 k-point): 92 s on 16 vCPUs (AMD EPYC).", "HSE06+SOC single point with band energies (40 atoms, 8 k-points, bands at 1 k-point): 30 min on 8 vCPUs (AMD EPYC).", "Together these used 6.5 vCPU-hours."]}}